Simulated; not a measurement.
{"formula": "Sr2Zn2Si3", "space_group": "Cmcm", "property": "relaxed structure and formation energy", "method": {"name": "r²SCAN", "program": "dft", "known_error": "On alloys and other crystals with few anions or none in our tests, it missed measured formation enthalpies by 0.05 eV per atom and volumes by 1.5% on average. Its competing phases and elements may have used any of our builds. Put on one zero, their energies agreed within 0.13 meV per atom in nine of ten, but about one magnetic run in fifty ended in another state."}, "notes": ["A learned potential took the relaxation's first steps, and DFT finished it. No distortion of lower symmetry was looked for, except any that an order of spins or orbitals brings, so the crystal may be unstable against one.", "The hull is built from a list of measured and predicted phases of these elements, in the same method. Most of those were relaxed by a learned potential and then loosely by DFT, which in a few left the potential's cell as it was.", "The states at the Fermi level are averaged over about 0.1 eV.", "A label such as Sr1 counts that element's sites, in the structure's order.", "The formation energy is relative to fcc Sr (ferromagnetic in r²SCAN, unlike the real metal; the moments lower that metal by about 8 meV per Sr atom), hcp Zn and diamond Si.", "Our list of phases has no other structure of this formula, so none was compared."], "values": {"formation_energy_eV_per_atom": -0.364, "energy_above_hull_meV_per_atom": 98, "cohesive_energy_eV_per_atom": 3.3, "band_gap_eV": 0.0, "states_at_fermi_level_per_eV_per_atom": 0.23, "unenhanced_sommerfeld_coefficient_mJ_per_K2_per_mol_of_atoms": 0.54, "density_g_per_cm3": 4.38, "volume_Å3_per_atom": 21.14, "magnetic_order": "none", "dimensions_of_bonding": 3, "is_polar": false, "nearest_neighbours_Å": {"Si–Si": 2.36, "Zn–Si": 2.51, "Sr–Zn": 3.18, "Sr–Si": 3.2}, "neighbours": {"Sr1": "9 Si (1 at 3.20, 4 at 3.24 and 4 at 3.32 Å), 4 Zn at 3.65 Å and 5 Sr (1 at 3.85, 2 at 3.87 and 2 at 3.92 Å)", "Sr2": "6 Zn (2 at 3.18 and 4 at 3.20 Å), 8 Si (2 at 3.22, 4 at 3.23 and 2 at 3.60 Å) and 3 Sr (1 at 3.85 and 2 at 3.92 Å)", "Zn": "4 Si (1 at 2.51, 1 at 2.70 and 2 at 2.79 Å), 1 Zn at 2.57 Å and 5 Sr (1 at 3.18, 2 at 3.20 and 2 at 3.65 Å) [2 more Zn at 3.48 Å]", "Si1": "6 Zn (2 at 2.70 and 4 at 2.79 Å) and 5 Sr (1 at 3.20, 2 at 3.22 and 2 at 3.60 Å)", "Si2": "2 Si at 2.36 and 2.37 Å, 1 Zn at 2.51 Å and 6 Sr (2 at 3.23, 2 at 3.24 and 2 at 3.32 Å)"}, "lowest_mixture_of_other_formulas": [{"formula": "Sr3Zn2Si4", "space_group": "C2/m", "share_of_atoms": 0.643, "formation_energy_eV_per_atom": -0.518, "structure_is_from": "Alexandria"}, {"formula": "SrZn2Si2", "space_group": "I4/mmm", "share_of_atoms": 0.357, "formation_energy_eV_per_atom": -0.361, "structure_is_by_analogy": true}], "energy_above_that_mixture_meV_per_atom": 98}, "structure": {"cell": {"a": 4.737, "b": 18.453, "c": 6.77}, "sites": [["Sr", "4c", 0, 0.0507, 0.25], ["Sr", "4c", 0, 0.8419, 0.25], ["Zn", "8f", 0, 0.3156, 0.5601], ["Si", "4c", 0, 0.224, 0.25], ["Si", "8f", 0, 0.4422, 0.0756]], "relaxed_in": "r²SCAN", "before_relaxation": {"source": "a calculated one from the Alexandria database", "space_group": "Cmcm", "cell": {"a": 4.702, "b": 18.634, "c": 6.843}, "sites": [["Sr", "4c", 0, 0.0499, 0.25], ["Sr", "4c", 0, 0.8432, 0.25], ["Zn", "8f", 0, 0.3155, 0.5594], ["Si", "4c", 0, 0.2235, 0.25], ["Si", "8f", 0, 0.4424, 0.076]]}}, "notes_on_the_results": {"notes": ["No moments survive from a start with parallel spins.", "It has no gap, as the valence and conduction bands overlap, by at least 0.66 eV."]}, "run_times": {"relaxation_and_ground_state": ["The learned potential PET-MAD, first guess at the structure, which DFT may not use (14 atoms): 11 s on 4 vCPUs (AMD EPYC).", "r²SCAN single point, 2 runs (14 atoms): 9 s (144 k-points, light settings) and 10 s (36 k-points, spin-polarised) on 4 vCPUs (AMD EPYC).", "r²SCAN single point, 2 runs (14 atoms): 9 s (360 k-points) and 10 s (144 k-points, spin-polarised, light settings) on 16 vCPUs (AMD EPYC).", "r²SCAN relaxation (14 atoms, 120 k-points, 6 steps): 13 s on 16 vCPUs (AMD EPYC).", "r²SCAN single point with band energies, 4 runs (14 atoms, 162 k-points): from 11 s (bands at 50 k-points) to 27 s (bands at 494 k-points) on 16 vCPUs (AMD EPYC), summing to 65 s.", "Together these used 28 vCPU-minutes."]}}